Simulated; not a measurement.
{"formula": "KAuS", "space_group": "Cmcm", "property": "relaxed structure and formation energy", "method": {"name": "r²SCAN+rVV10", "program": "our DFT code", "known_error": "On compounds with a large volume per atom in our tests, it missed measured formation enthalpies by 0.06 eV per atom and volumes by 1.7% on average. Its competing phases and elements may have used one too. Put on one zero, their energies agreed within 0.13 meV per atom in nine of ten, but about one magnetic run in fifty ended in another state."}, "notes": ["A learned potential took the relaxation's first steps, and DFT finished it. No distortion of lower symmetry was looked for, except any that an order of spins or orbitals brings, so the crystal may be unstable against one.", "The values with spin–orbit coupling rest on a further run, with no atom moved. All the others leave it out. In our tests on six compounds, our DFT code and VASP differed by 0.01 eV per atom on average in the coupling's effect on the formation energy.", "The hull is built from a list of measured and predicted phases of these elements, in the same method. Most of those were relaxed by a learned potential and then loosely by DFT, which in a few left the potential's cell as it was.", "In our tests the cohesive energies of 22 transition metals missed by 0.4 eV per atom on average, and a compound carries its elements' errors in proportion.", "The formation energy is relative to bcc K, fcc Au and orthorhombic S₈.", "The gap in r²SCAN+rVV10 is typically 20 to 30% too narrow, by our tests.", "With spin–orbit coupling a gap in r²SCAN+rVV10 is usually too narrow, so it needn't be nearer the real one than the gap without."], "values": {"formation_energy_eV_per_atom": -0.843, "energy_above_hull_meV_per_atom": 0, "cohesive_energy_eV_per_atom": 3.45, "band_gap_eV": 2.38, "gap_is_direct": false, "least_direct_gap_eV": 2.62, "density_g_per_cm3": 5.65, "volume_Å3_per_atom": 26.27, "magnetic_order": "none", "formation_energy_with_spin_orbit_eV_per_atom": -0.831, "band_gap_with_spin_orbit_eV": 2.22, "least_direct_gap_with_spin_orbit_eV": 2.44, "dimensions_of_bonding": 3, "is_polar": false, "nearest_neighbours_Å": {"Au–S": 2.32, "K–S": 3.19}, "neighbours": {"K": "5 S (2 at 3.19, 1 at 3.25 and 2 at 3.46 Å) and 2 Au at 3.33 Å", "Au": "2 S at 2.32 Å (180° apart)", "S": "2 Au at 2.32 Å (88° apart) and 5 K (2 at 3.19, 1 at 3.25 and 2 at 3.46 Å) [distorted SAu₂K₅ pentagonal bipyramid]"}, "shortest_distances_of_other_pairs_Å": {"Au–Au": 3.22, "K–K": 3.79}, "lowest_mixture_of_other_formulas": [{"formula": "K4Au6S5", "space_group": "P-62c", "share_of_atoms": 0.714, "formation_energy_eV_per_atom": -0.705, "structure_is_from": "the Materials Project"}, {"formula": "K3AuS2", "space_group": "R-3c", "share_of_atoms": 0.286, "formation_energy_eV_per_atom": -1.112, "structure_is_by_analogy": true}], "energy_above_that_mixture_meV_per_atom": -22}, "measured": ["Measured at an unlisted temperature: a = 6.304 Å, b = 7.850 Å and c = 6.520 Å (Klepp and Bronger, Journal of the Less Common Metals, 1987; COD 1510204). The relaxed volume is 2.3% smaller. In the measured cell, the relaxed fractional coordinates put every atom within 0.04 Å of its measured place.", "The measured quadrupole splitting of its Au atoms is 6.694 mm/s, at 4.2 K, by Mössbauer spectroscopy (quoted by Schwerdtfeger et al., The Journal of Chemical Physics, 2005).", "Measured: volume 26.89 Å³/atom (diffraction)."], "structure": {"cell": {"a": 6.237, "b": 7.841, "c": 6.446}, "sites": [["K", "4c", 0, 0.3723, 0.25], ["Au", "4a", 0, 0, 0], ["S", "4c", 0, 0.7872, 0.25]], "relaxed_in": "r²SCAN+rVV10", "before_relaxation": {"source": "a measured one from the Crystallography Open Database", "space_group": "Cmcm", "cell": {"a": 6.304, "b": 7.85, "c": 6.52}, "sites": [["K", "4c", 0, 0.373, 0.25], ["Au", "4a", 0, 0, 0], ["S", "4c", 0, 0.792, 0.25]]}}, "notes_on_the_results": {"notes": ["Only estimates put some other structures of this formula higher, so one may still be lower. They rest partly on a stored DFT result in our DFT code's r²SCAN, shifted by a fit to the scale of our DFT code's r²SCAN+rVV10, and partly on a structure that a learned potential relaxed, and DFT didn't. The nearest are in space groups Pnma and Fddd, and are estimated to lie about 25 and 85 meV per atom higher.", "The relaxed crystal is itself among the listed phases, one from the Materials Project, and the Materials Project or the COD lists a sample in its space group.", "No moments survive from a start with parallel spins.", "The band gap is indirect, from the zone-boundary point k = (0, 1, 0) to a point near k = (0, 0.1, 0). The least direct gap lies at a point near k = (0, 0.1, 0). Here k is in the reciprocal axes of the conventional cell."]}, "run_times": {"relaxation_and_ground_state": ["Our DFT code, r²SCAN+rVV10 single point, 3 runs (6 atoms): from 5 s (45 k-points) to 7 s (240 k-points) on 4 vCPUs (AMD EPYC), summing to 19 s.", "Our DFT code, r²SCAN+rVV10 relaxation, 2 runs (6 atoms, 60 k-points): 8 s (2 steps) and 9 s (6 steps) on 4 vCPUs (AMD EPYC).", "Our DFT code, r²SCAN+rVV10 single point with band energies, 3 runs (6 atoms, 60 k-points): from 6 s (bands at 8 k-points) to 10 s (bands at 79 k-points) on 4 vCPUs (AMD EPYC), summing to 22 s.", "Our DFT code, r²SCAN+rVV10+SOC single point with band energies (6 atoms, 45 k-points, bands at 12 k-points): 12 s on 4 vCPUs (AMD EPYC).", "Our DFT code, r²SCAN+rVV10+SOC single point with band energies (6 atoms, 45 k-points, with a search for the band edges over many further k-points): 7 s on 16 vCPUs (AMD EPYC).", "Together these used 6.5 vCPU-minutes."]}}